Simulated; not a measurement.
{"material": "MgIr₂ on 6H-SiC(000-1)", "family": "contacts to silicon carbide", "design": {"semiconductor": "6H-SiC", "face": "(000-1)", "contact": "MgIr2"}, "name": "MgIr₂ on 6H-SiC(000-1)", "semiconductor": "6H-SiC", "semiconductor_face": "(000-1)", "contact": "MgIr2", "contact_structure": "relaxed from COD 7222586", "contact_space_group": "P6_3/mmc", "spin": "none, so any magnetic order is left out", "terminating_element": null, "segregated_element": null, "method": "Periodic cells of alternating semiconductor and contact, each with two interfaces and its own orientation of the contact, which takes the strain. The learned potential PET-MAD chose each cell's endings and arrangement. Our DFT code then relaxed all but the semiconductor's middle in r²SCAN (PAW, 480 eV). A barrier joins r²SCAN's Fermi level to the bulk's HSE06 band edges through the electrostatic potential in that middle, with spin–orbit coupling in the valence edge. It is the named face's, and the interface energy is the mean of that face's and the opposite one's. The interface energy is against the bulk semiconductor and the strained contact, whose strain energy is the learned potential's, at the chemical potentials given, which are in the middle of any range that is left free, and against the pure element for any added atoms. That with no reservoir has each cell at the potentials that favour it least, of those that the two crystals allow. A relaxation has settled once its forces are under 0.12 eV/Å and the next step promises under 0.03 eV, or once they are under 0.35 eV/Å and two steps have gained under 0.03 eV.", "check_against_measurements": {"summary": "This method failed its comparison with measurements on such contacts. Against 8 published barriers of cleanly laid or reacted contacts on bare 6H-SiC, it was 0.39 eV off (root mean square), and 0.18 eV too high on average. Seven more, on oxygen-covered 3C-SiC, were 0.71 eV too low. Over all 15, the difference between two contacts was 0.51 eV off, which is worse than the 0.41 eV of predicting none, and had the right sign in only 12 of 23 pairs that differ by 0.2 eV or more. Most compounds, and interface energies, are unchecked. The calculated gaps are 0.11 to 0.14 eV under the measured ones in Hara's thesis (Kyoto University). So these values are this method's, and aren't known to be a real contact's.", "properties": {}}, "notes": ["with one cell, the barrier is that of the arrangement found, and another search could give a different one", "on this polar face the barrier is rough, as the potential's slope in the semiconductor's middle is followed in a straight line to the face", "every interface is clean and at 0 K; the search lets the outer 3 to 4 Å of each crystal mix, which for a reactive metal can take up most or all of the contact, as that may be only 11 Å thick", "the search is short and can miss the lowest arrangement, and the barriers have no image lowering or band bending", "the k-mesh is shifted to leave out the zone's centre, so states at a band's very edge aren't sampled; a negative barrier means that the Fermi level lies in the band, and its size is rough", "VASP supplied the band edges' small steps from the k-mesh to the true extrema, and the spin–orbit shift", "the search could add or remove outer atoms, so the element that meets the contact needn't be the one that usually ends this face"], "electron_barrier_eV": 0.81, "hole_barrier_eV": 2.1, "hse06_band_gap_eV": 2.91, "interface_energy_J_per_m2": 0.88, "interface_energy_with_no_reservoir_J_per_m2": 1.22, "values_are": "means over the cells", "cells_without_a_result": 0, "barrier_standard_error_eV": 0.27, "barrier_standard_error_is": "from the 0.27 eV by which such a contact's cells usually scatter", "chemical_potentials_against_the_elements_eV": {"Si": -0.36, "C": -0.36, "Mg": -0.48, "Ir": -0.24}, "cells": [{"contact_face": "(0001)", "contact_strains_percent": [3.2, 3.2], "area_angstrom2": 24.6, "formula": "C24Ir16Mg8Si27", "electron_barrier_eV": 0.81, "hole_barrier_eV": 2.1, "interface_energy_J_per_m2": 0.88, "rough_electron_barrier_at_the_opposite_face_eV": 1.35, "k_mesh": [6, 6, 1], "largest_force_eV_per_angstrom": 0.055, "relaxation_settled": true, "thickest_mixed_layer_angstrom": 0.0, "contact_atoms": 24, "contact_atoms_over_3.6_angstrom_from_the_semiconductors": 17, "structure_from_the_learned_potential": {"lattice_angstrom": [[4.615, 2.664, 0.0], [-4.615, 2.664, 0.0], [0.005, -1.778, 38.179]], "species": ["Ir", "Ir", "Ir", "Mg", "Ir", "Mg", "Si", "Si", "Si", "C", "C", "C", "Si", "Si", "Si", "C", "C", "C", "Si", "Si", "Si", "C", "C", "C", "Si", "Si", "Si", "C", "C", "C", "Si", "Si", "Si", "C", "C", "C", "Si", "Si", "Si", "C", "C", "C", "Si", "Si", "Si", "C", "C", "C", "Si", "Si", "Si", "C", "C", "C", "Si", "Si", "Si", "Ir", "Ir", "Ir", "Mg", "Ir", "Mg", "Ir", "Ir", "Ir", "Mg", "Ir", "Mg", "Ir", "Ir", "Ir", "Mg", "Ir", "Mg"], "cartesian_positions_angstrom": [[-2.276, 2.183, -14.671], [2.308, 2.274, -14.662], [-0.058, 0.872, -14.664], [-0.009, 3.558, -13.284], [-3.078, 3.551, -12.435], [3.072, 3.558, -12.409], [-1.664, 4.313, -10.45], [0.176, 1.733, -10.449], [-3.126, 1.953, -10.451], [3.075, 3.556, -9.964], [-0.0, 3.554, -9.881], [1.539, 0.89, -9.528], [3.077, 3.554, -7.946], [0.001, 3.554, -7.921], [1.539, 0.889, -7.738], [1.543, 2.698, -7.254], [4.585, 2.653, -7.254], [-1.511, 2.646, -7.255], [-1.522, 2.654, -5.353], [-0.016, -0.006, -5.353], [1.542, 2.684, -5.352], [1.54, 0.888, -4.74], [-1.538, 0.889, -4.712], [0.001, 3.553, -4.716], [1.538, 0.888, -2.831], [-1.538, 0.888, -2.831], [0.0, 3.553, -2.831], [0.0, 1.776, -2.204], [1.538, 4.441, -2.204], [-1.538, 4.441, -2.204], [0.0, 1.776, -0.317], [1.538, 4.441, -0.317], [-1.538, 4.441, -0.317], [-1.538, 2.664, 0.307], [0.0, 0.0, 0.307], [1.538, 2.664, 0.307], [-1.538, 2.664, 2.2], [0.0, 0.0, 2.2], [1.538, 2.664, 2.2], [0.0, 1.776, 2.831], [1.538, 4.441, 2.831], [-1.538, 4.441, 2.831], [0.0, 1.775, 4.712], [1.538, 4.439, 4.713], [-1.538, 4.439, 4.718], [1.534, 0.884, 5.348], [-1.537, 0.89, 5.348], [0.004, 3.548, 5.349], [-1.537, 0.892, 7.232], [1.531, 0.883, 7.231], [0.005, 3.544, 7.232], [-1.544, 2.672, 7.861], [-0.007, 5.316, 7.861], [1.55, 2.66, 7.862], [-1.548, 3.011, 9.717], [1.848, 2.496, 9.718], [-0.296, 5.142, 9.718], [1.164, 0.669, 11.234], [0.375, 3.332, 11.237], [-1.543, 1.318, 11.238], [-1.536, 4.437, 12.955], [1.535, 4.434, 13.383], [-0.002, 1.774, 13.8], [2.34, 3.041, 15.428], [-2.282, 3.17, 15.427], [-0.082, 4.43, 15.432], [-0.006, 1.77, 16.852], [-3.081, 1.776, 17.446], [3.073, 1.776, 17.992], [-1.463, 1.776, 19.463], [0.726, 0.512, 19.463], [0.725, 3.043, 19.465], [3.073, 1.774, 20.952], [1.539, 4.437, 21.498], [-0.002, 1.775, 22.01]]}, "structure_relaxed_in_r2scan": {"lattice_angstrom": [[4.615, 2.664, 0.0], [-4.615, 2.664, 0.0], [-0.001, -1.783, 38.247]], "species": ["Ir", "Ir", "Ir", "Mg", "Ir", "Mg", "Si", "Si", "Si", "C", "C", "C", "Si", "Si", "Si", "C", "C", "C", "Si", "Si", "Si", "C", "C", "C", "Si", "Si", "Si", "C", "C", "C", "Si", "Si", "Si", "C", "C", "C", "Si", "Si", "Si", "C", "C", "C", "Si", "Si", "Si", "C", "C", "C", "Si", "Si", "Si", "C", "C", "C", "Si", "Si", "Si", "Ir", "Ir", "Ir", "Mg", "Ir", "Mg", "Ir", "Ir", "Ir", "Mg", "Ir", "Mg", "Ir", "Ir", "Ir", "Mg", "Ir", "Mg"], "cartesian_positions_angstrom": [[-2.242, 2.202, -14.679], [2.274, 2.298, -14.669], [-0.043, 0.856, -14.67], [-0.011, 3.566, -13.291], [-3.079, 3.551, -12.442], [3.071, 3.557, -12.388], [-1.665, 4.303, -10.446], [0.18, 1.737, -10.445], [-3.135, 1.954, -10.444], [3.075, 3.553, -9.956], [-0.001, 3.553, -9.86], [1.537, 0.889, -9.512], [3.076, 3.552, -7.95], [-0.001, 3.553, -7.919], [1.537, 0.888, -7.733], [1.542, 2.696, -7.244], [4.584, 2.653, -7.244], [-1.514, 2.645, -7.244], [-1.522, 2.652, -5.352], [-0.02, -0.008, -5.352], [1.54, 2.685, -5.352], [1.538, 0.888, -4.737], [-1.539, 0.888, -4.705], [-0.0, 3.553, -4.71], [1.538, 0.888, -2.831], [-1.538, 0.888, -2.831], [0.0, 3.553, -2.831], [0.0, 1.776, -2.204], [1.538, 4.441, -2.204], [-1.538, 4.441, -2.204], [0.0, 1.776, -0.317], [1.538, 4.441, -0.317], [-1.538, 4.441, -0.317], [-1.538, 2.664, 0.307], [0.0, 0.0, 0.307], [1.538, 2.664, 0.307], [-1.538, 2.664, 2.2], [0.0, 0.0, 2.2], [1.538, 2.664, 2.2], [0.0, 1.776, 2.831], [1.538, 4.441, 2.831], [-1.538, 4.441, 2.831], [-0.0, 1.775, 4.713], [1.538, 4.44, 4.715], [-1.538, 4.44, 4.719], [1.534, 0.886, 5.346], [-1.538, 0.892, 5.346], [0.003, 3.548, 5.346], [-1.538, 0.894, 7.231], [1.532, 0.886, 7.231], [0.004, 3.548, 7.231], [-1.545, 2.673, 7.86], [-0.006, 5.319, 7.858], [1.548, 2.665, 7.86], [-1.569, 3.041, 9.718], [1.878, 2.504, 9.718], [-0.31, 5.117, 9.716], [1.125, 0.661, 11.214], [0.406, 3.318, 11.216], [-1.526, 1.366, 11.226], [-1.543, 4.436, 12.937], [1.542, 4.444, 13.31], [-0.004, 1.772, 13.843], [2.344, 3.059, 15.366], [-2.308, 3.167, 15.368], [-0.057, 4.412, 15.363], [-0.002, 1.773, 16.865], [-3.074, 1.775, 17.432], [3.089, 1.773, 17.984], [-1.481, 1.773, 19.474], [0.75, 0.503, 19.474], [0.752, 3.05, 19.476], [3.083, 1.774, 20.967], [1.536, 4.438, 21.544], [-0.001, 1.779, 22.035]]}}], "notes_on_the_results": {"notes": ["the search could add or remove atoms at the chemical potentials given, as if from a reservoir, and the interface energy includes what that gained; had the two crystals been their only source, with pure elements left over, the same cells would give 1.22 J/m², or less if those elements reacted in turn"]}, "run_times": ["structure search with the learned potential PET-MAD (75 atoms): 296 s on 16 vCPUs (Intel Xeon).", "r²SCAN relaxation in our DFT code (75 atoms): 121 s on 16 vCPUs (Intel Xeon).", "r²SCAN single point in our DFT code (75 atoms): 128 s on 16 vCPUs (AMD EPYC)."]}